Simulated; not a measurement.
{"material": "amorphous Fe₇₃B₂₇", "nominal_atomic_percent": {"B": 27.0, "Fe": 73.0}, "how_its_cells_were_made": "The learned potential PET-OMat-S 1.0 cooled 4 melts of about 100 atoms (starting temperature 2400 to 2600 K) at 67 to 73 K/ps, with its pressure corrected to DFT's, to 45% of their starting temperature, and then to 300 K in a few ps. VASP, in r²SCAN at one k-point, with collinear spin from a ferromagnetic start, then relaxed each glass's atoms and volume at 0 K. So fast a quench leaves more disorder than a real glass has, and the composition may really crystallise or unmix.", "cell": "Number 4 of 4. One cell's values scatter about the glass's.", "atoms_in_the_cell": {"B": 28, "Fe": 75}, "structure": {"method": "A learned potential's quench, relaxed in r²SCAN by VASP.", "cubic_cell_side_angstrom": 10.114, "positions_angstrom": {"B": [[8.5, 6.46, 9.48], [2.4, 9.83, 8.83], [8.34, 6.02, 1.03], [1.23, 8.7, 3.6], [2.4, 8.89, 5.05], [3.48, 5.78, 7.39], [8.43, 0.27, 5.37], [6.97, 5.57, 5.36], [3.04, 2.55, 6.64], [5.31, 8.47, 8.08], [2.39, 1.26, 1.76], [8.55, 3.64, 7.76], [7.1, 9.36, 0.7], [4.36, 6.17, 9.99], [5.43, 10.0, 0.82], [1.37, 6.92, 9.06], [1.9, 8.51, 2.0], [8.76, 6.66, 2.53], [5.23, 0.58, 5.53], [9.61, 6.52, 6.58], [7.64, 2.83, 2.53], [2.55, 2.85, 1.01], [8.01, 2.47, 9.29], [5.95, 4.55, 4.38], [9.92, 3.26, 4.11], [0.62, 9.99, 8.66], [4.99, 2.44, 9.3], [8.45, 9.91, 1.81]], "Fe": [[5.06, 1.71, 7.27], [6.9, 1.68, 4.83], [4.17, 3.88, 7.79], [3.15, 0.89, 5.35], [4.29, 4.13, 0.48], [2.96, 7.26, 3.43], [4.64, 2.91, 5.22], [6.86, 9.3, 4.24], [6.77, 0.93, 2.1], [6.43, 3.79, 8.56], [2.72, 4.55, 5.81], [2.89, 2.36, 9.01], [1.64, 1.06, 7.24], [6.99, 5.1, 2.41], [8.91, 0.07, 9.71], [3.92, 5.0, 3.75], [8.02, 3.88, 4.25], [5.62, 3.13, 2.94], [0.88, 2.56, 2.41], [8.96, 1.36, 3.52], [10.0, 5.25, 8.37], [6.51, 5.88, 0.03], [9.32, 10.09, 7.24], [2.54, 5.18, 9.18], [3.45, 7.1, 5.81], [9.49, 4.51, 2.29], [9.67, 7.8, 8.31], [3.17, 9.62, 0.79], [7.02, 7.72, 2.25], [6.56, 3.1, 0.72], [0.83, 7.32, 5.11], [9.38, 2.19, 5.94], [5.28, 6.36, 8.2], [2.18, 4.85, 1.85], [4.9, 0.91, 3.52], [8.61, 6.36, 4.57], [8.51, 4.33, 9.93], [1.26, 1.17, 0.07], [1.34, 3.52, 7.47], [0.52, 10.09, 5.08], [1.05, 8.62, 0.02], [4.86, 8.71, 2.39], [1.54, 6.24, 7.11], [8.96, 2.0, 1.03], [9.91, 2.09, 8.56], [5.28, 8.08, 0.06], [1.49, 2.5, 4.97], [6.56, 1.01, 9.55], [4.83, 6.2, 1.88], [9.81, 4.55, 5.96], [3.29, 7.72, 8.63], [3.94, 9.41, 6.91], [0.31, 6.07, 0.45], [3.17, 2.73, 3.1], [9.13, 8.68, 3.52], [7.76, 5.86, 7.44], [0.64, 6.92, 2.63], [0.43, 10.04, 2.0], [1.18, 4.89, 3.99], [0.8, 3.65, 0.11], [6.96, 3.68, 6.29], [5.09, 5.29, 6.1], [6.21, 7.53, 6.28], [4.38, 1.65, 1.08], [2.78, 7.05, 0.85], [7.61, 1.68, 7.45], [2.71, 10.08, 3.23], [8.92, 8.07, 0.83], [7.32, 8.22, 8.73], [4.45, 0.15, 9.02], [4.52, 8.91, 4.7], [1.54, 8.73, 7.11], [8.58, 8.29, 6.03], [5.66, 6.8, 4.07], [6.58, 9.78, 6.84]]}}, "density": {"method": "The volume that VASP's r²SCAN gave after the learned potential's quench.", "known_error": "Against 31 measured amorphous metals it was 3% high on average, and its root-mean-square error in a change was 9%.", "g_per_cm3": 7.21}}